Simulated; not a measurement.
{"formula": "RbLiTeO3·2H2O", "space_group": "P1", "property": "lattice thermal conductivity", "of": {"temperature_K": 300}, "method": {"name": "the phonons' Boltzmann equation with three-phonon, four-phonon and isotope scattering, and wave-like tunnelling between branches, on forces from r²SCAN", "program": "The DFT code, phono3py 4.13 and FourPhonon 1.3, with our own scripts for the force constants", "known_error": "In our tests near 300 K, some in PBEsol, crystals that were too anharmonic for this method or had imaginary modes came out at 0.3 to 4 times the measured value."}, "notes": ["The crystal is taken as perfectly ordered, and any mixing of its elements on one kind of site, as in a solid solution, would usually lower the conductivity, and greatly if their masses differ widely.", "Wavevectors q are in the reciprocal axes of the conventional cell.", "The values leave out spin–orbit coupling.", "The remaining notes are on the crystal's structure and ground state.", "The gap in r²SCAN is typically 20 to 30% too narrow, by our tests."], "caution": "Some of these results are doubtful; see the notes after them.", "structure": {"cell": {"a": 4.532, "b": 6.042, "c": 6.436, "alpha": 70.32, "beta": 75.23, "gamma": 89.33}, "sites": [["Rb", "1a", 0, 0, 0], ["Li", "1a", 0.312, 0.1959, 0.4127], ["H", "1a", 0.3722, 0.4407, 0.0209], ["H", "1a", 0.7244, 0.4408, 0.0173], ["H", "1a", 0.727, 0.237, 0.5967], ["H", "1a", 0.7519, -0.0027, 0.5705], ["Te", "1a", 0.2676, 0.6337, 0.5818], ["O", "1a", 0.053, 0.4012, 0.5375], ["O", "1a", 0.08, 0.9049, 0.4554], ["O", "1a", 0.0931, 0.5691, 0.8944], ["O", "1a", 0.5242, 0.3474, 0.0928], ["O", "1a", 0.5922, 0.0979, 0.6191]], "relaxed_in": "r²SCAN", "starting_structure": "a calculated one from the Alexandria database"}, "values": {"conductivity_W_per_m_K": null}, "ground_state": {"method": "r²SCAN", "program": "dft", "energy_above_hull_meV_per_atom": 6, "magnetic_order": "none"}, "notes_on_the_results": {"notes": ["The conductivity isn't settled, since the calculation gives its phonons a mean width of 13.0% of their frequencies, which is too wide for the method, whose limit is 8%. That width may be the method's error, since the crystal has stiff bonds, with phonons up to 3274 cm⁻¹, and where such bonds swing, as in a molecular ion, this method can overstate four-phonon scattering. Without four-phonon scattering, whose calculated rates are unsure once they are so high, the mean width would be 6.2%. The fitted force constants give no imaginary phonon.", "The solution itself came to 1.07 W/(m K), as a mean over directions. That and the figures below may be far off, and count as no values. In our tests, crystals that were too anharmonic mostly came out at 0.4 to 0.9 times their measured conductivities, but CuI at 4 times. The force constants were fitted to the forces in 296 randomly displaced supercells, with Born charges found by perturbation theory with r²SCAN.", "By direction, the solution came to 1.20 W/(m K) along a, 1.19 along b and 0.81 along c, and its principal values are 0.77, 1.13 and 1.30. The lowest lies 17° from c.", "The heat capacity is 1.88 MJ/(m³ K). In displacements as large as classical thermal motion's, the cubic forces are 23% of the harmonic ones. The strongest bonds set that figure, which says little of a loosely held atom. Over all the modes, most of which carry little heat, the phonons' widths are on average 13.0% of their frequencies, and would be 6.2% without four-phonon scattering. Four-phonon collisions make 35% of the scattering of those that carry the heat.", "Half of the heat is carried by phonons below 33 cm⁻¹, and nine tenths below 218, in a spectrum that reaches 3274 and whose widest gap runs from 1721 to 3089. Half is carried by free paths of over 4.9 nm, in modes that hold 0.95% of the heat capacity. Half is carried by phonons that are faster than 1.7 km/s, and half by those that live longer than 2.9 ps. These medians follow whichever modes still carry the heat, so more scattering can raise them.", "By frequency, in steps of 50 cm⁻¹ from zero, the shares of the heat are 67, 12, 4, 6, 3, 2 and 2%, with 4% above 350. By branch, counted from the lowest at each wavevector, the first 6 carry 24, 27, 18, 4, 3 and 2%, and the other 30 together 23%.", "These are the 8 modes with the largest shares of the heat on this mesh of 693 wavevectors, each with its number of equivalent wavevectors, its frequency, speed and lifetime, and their joint share: branch 3 at q = (0, 1/9, 1/7), ×2, 29 cm⁻¹, 3.8 km/s, 5.2 ps, 2.6%; branch 1 at q = (1/11, 0, 0), ×2, 6 cm⁻¹, 1.9 km/s, 21 ps, 2.5%; branch 3 at q = (1/11, 0, 0), ×2, 24 cm⁻¹, 3.2 km/s, 7.0 ps, 2.4%; branch 3 at q = (0, 1/9, 0), ×2, 28 cm⁻¹, 4.0 km/s, 4.5 ps, 2.2%; branch 2 at q = (0, 1/9, 1/7), ×2, 18 cm⁻¹, 2.7 km/s, 7.7 ps, 2.0%; branch 2 at q = (0, 1/9, 0), ×2, 14 cm⁻¹, 1.9 km/s, 18 ps, 2.0%; branch 1 at q = (0, 1/9, 0), ×2, 12 cm⁻¹, 2.1 km/s, 13 ps, 1.8%; branch 2 at q = (1/11, 1/9, 1/7), ×2, 21 cm⁻¹, 2.4 km/s, 9.5 ps, 1.7%. The modes nearest Γ also stand for the longer waves that the mesh misses, so their shares, and those of the lowest frequencies, depend on the mesh. The four-phonon rates are sampled at random, so the lifetime and share of a mode that is scattered mostly that way can be far off.", "It would be 24% higher without four-phonon scattering, the same with one isotope of each element, and the same by relaxation times, which treat every collision as resisting the flow. Tunnelling between modes gives 62% of it, or 0.67 W/(m K), which is left out of the shares of the heat above. Our own correction for the longest sound waves, which phono3py's mesh samples poorly, gives 6% of the conductivity. In grains of 100 nm, whose walls scatter every phonon, it is 1.03 W/(m K), or 96% as much. That includes 0.67 W/(m K) of tunnelling, which was calculated again with the walls' scattering added to the modes' widths. Of the heat in those grains, tunnelling aside, half is carried below 35 cm⁻¹ and nine tenths below 236, and the lowest three branches carry 66%. With tunnelling, the conductivity within such a grain is 1.16 W/(m K) along a, 1.15 along b and 0.77 along c. Tunnelling isn't calculated again for the mean values without four-phonon scattering and with one isotope of each element, but is held at 0.67 W/(m K).", "By the fitted force constants, the lowest optical mode at Γ is 50 cm⁻¹, moving the atoms mostly along a, with 61% of its kinetic energy on Rb, 22% on O and 16% on Te; and the lowest mode of the waves that double the cell, at q = (0, 0, 1/2), is 22 cm⁻¹, moving the atoms mostly along b, with 48% of its kinetic energy on Te, 25% on O and 23% on Rb. Under 40 cm⁻¹ the fit can be off by tens of cm⁻¹, and can hide a weak instability. A mode can be low because its atoms are heavy, so these shares needn't show which atom is held most loosely.", "At 300 K its phonons are strongly damped. Heat then also shifts their frequencies, which is left out, and can change the value by a third or more. The widths and the four-phonon share may be too high, and the conductivity too low, since the crystal has stiff bonds, with phonons up to 3274 cm⁻¹, and where such bonds swing, as in a molecular ion, this method can overstate four-phonon scattering. Hydrogen's zero-point motion is large, and its effect on the force constants is left out. In our test, r²SCAN gave LiH 1.5 times its measured conductivity, and NaH 3 times a pressed pellet's.", "In its harmonic spectrum, by frozen waves, a mode at Γ or on the zone's boundary is too soft, beside the calculation's noise, to be sure of its frequency or that it's real."]}, "run_times": {"this_property": ["Drawing of randomly displaced supercells: 4 s on 4 vCPUs (AMD EPYC).", "r²SCAN single point, 248 runs: from 6 s (36 atoms, 4 k-points) to 24 s (48 atoms, 2×2×2 k-mesh) on 4 vCPUs (Intel Xeon), summing to 56 min.", "r²SCAN single point, 52 runs: from 5 s (60 atoms, 6 k-points) to 19 s (60 atoms, 9 k-points) on 16 vCPUs, summing to 8.5 min.", "r²SCAN DFPT permittivity and Born charges with their ground state (12 atoms, 60 k-points, further k-points of its own for the field's response): 13 s on 16 vCPUs (Intel Xeon).", "phono3py and FourPhonon, phonon Boltzmann transport with three-phonon scattering and randomly sampled four-phonon processes, after a fit of force constants to given forces (12 atoms, 693 three-phonon q-points): 17 min on 16 vCPUs (AMD EPYC).", "Together these used 11 vCPU-hours."]}}